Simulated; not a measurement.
{"formula": "Y2(CN2)NBr", "space_group": "Cmmm", "property": "orbital make-up of the electronic states", "method": {"name": "r²SCAN, with Löwdin's projections of the states", "program": "our DFT code", "known_error": "In our tests on 61 crystals, our DFT code and VASP agreed within 0.05 eV on a centre and 1 point on a share nine times in ten, but another choice of orbitals often changes a share by 10 to 60% of itself, and typically moves a centre by 0.1 eV, or by 0.3 for an early metal's d and 0.7 for a metal's p."}, "notes": ["Our DFT code projects the states on free atoms' orbitals, made orthogonal by Löwdin's method, and our own script averages over energy, so counts and shares are approximate.", "A shell's centre is the mean energy of the middle 80% of its filled states, over all its element's atoms, and its marks are the means around their 10% and 90% points. Its count includes its share of the bonds, so a formally empty shell has one too.", "What a shell has below the lowest energy that is counted, as in the 2s bands of N, O and F, is left out, so its count can be short.", "Energies are from the valence-band top, and states are counted down to −12 eV. A shell may have gaps between its marks, so its centre is a mean and needn't be a level. Weight in a distant band can pull a mark far out, and the centre too.", "The shares of the highest filled and the lowest empty state are means over any states that are degenerate with them. Those within 0.3 eV can differ, since a flatter band nearby can outweigh that state.", "The rest of the states lies in shells that aren't named, such as most elements' outer s, or in no orbital, as between the atoms. Most metals' empty p shells aren't projected on, so their neighbours' counts and shares take in part of that weight.", "The d shell of Y is wide enough to take in part of the neighbours' states, so its weight in the filled states can be too high.", "These states are calculated without spin–orbit coupling, which would split Br 4p.", "The remaining notes are on the crystal's structure and ground state.", "The gap in r²SCAN is typically 20 to 30% too narrow, by our tests."], "values": {"filled_shells": {"Y 4d": {"electrons_per_atom": 1.4, "centre_eV": -2.92, "lower_mark_eV": -6.6, "upper_mark_eV": -1.1}, "C 2p": {"electrons_per_atom": 1.9, "centre_eV": -6.15, "lower_mark_eV": -6.5, "upper_mark_eV": -4.9}, "N 2p": {"electrons_per_atom": 4.0, "centre_eV": -3.4, "lower_mark_eV": -6.8, "upper_mark_eV": -1.0}, "Br 4p": {"electrons_per_atom": 5.4, "centre_eV": -3.64, "lower_mark_eV": -5.0, "upper_mark_eV": -2.4}}, "shares_within_0.3_eV_of_the_valence_band_top_percent": {"N 2p": 85, "Y 4d": 10, "C 2p": 1, "the rest": 4}, "shares_within_0.3_eV_of_the_conduction_band_bottom_percent": {"Y 4d": 77, "C 2p": 7, "N 2p": 6, "Br 4p": 2, "the rest": 8}, "shares_of_the_highest_filled_state_percent": {"N 2p": 88, "Y 4d": 7, "the rest": 4}, "shares_of_the_lowest_empty_state_percent": {"Y 4d": 78, "C 2p": 8, "N 2p": 4, "Br 4p": 1, "the rest": 8}}, "structure": {"cell": {"a": 9.224, "b": 13.118, "c": 3.73}, "sites": [["Y", "4g", 0.2206, 0, 0], ["Y", "4j", 0, 0.3681, 0.5], ["C", "4e", 0.25, 0.25, 0], ["N", "4h", 0.3458, 0, 0.5], ["N", "8p", 0.1689, 0.324, 0], ["Br", "4j", 0, 0.1267, 0.5]], "relaxed_in": "r²SCAN", "starting_structure": "a calculated one, made by putting other elements into a structure from the Materials Project or the Crystallography Open Database and relaxing it with the learned potential PET-OMat"}, "ground_state": {"method": "r²SCAN", "program": "our DFT code", "energy_above_hull_meV_per_atom": 0, "magnetic_order": "none"}, "run_times": {"this_property": ["Our DFT code, r²SCAN single point with density of states (14 atoms, 112 k-points, 960-point k-mesh for the density of states): 11 s on 16 vCPUs (AMD EPYC)."]}}